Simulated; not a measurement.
{"formula": "Ba6GaBr5", "space_group": "C2/m", "property": "optical response and colour of a metal", "method": {"name": "r²SCAN+rVV10", "program": "dft", "known_error": "In our tests on 21 metals, its reflectance near 633 nm missed the measured one by 4 percentage points in the median, but by 19 to 28 in copper, TiN and AuAl₂, and in an earlier test by 38 in VN."}, "notes": ["The spectrum is that of independent particles, without local fields or spin–orbit coupling. The free electrons' damping isn't calculated, but taken as 0.1 eV. The transitions between bands are smeared by 0.1 eV, and their lifetimes, which would smooth peaks and dips, are left out.", "A reflectance is a flat surface's at normal incidence, and the colour is that of its mirror reflection in daylight. They and ε are means over polarisations. The film is free-standing and has that mean ε, and the sunlight is AM1.5G. The sphere is far smaller than the wavelength, and a value for a range is a mean over photon energy.", "The lowest plasmon is taken as the first energy at which ε₁ rises through zero with an ε₂ under 2, or under 5 if that zero is sharp. The strongest peak of energy loss can lie far higher. Over 8 eV ε₁ often grazes zero, so the plasmon can be many eV wide, and another zero could have counted. Its energy hasn't been tested against measurement."], "values": {"unscreened_plasma_energy_of_free_electrons_eV": 2.66, "least_unscreened_plasma_energy_over_polarisations_eV": 2.57, "polarisation_of_plasmon_and_onset": "none, as they are those of the mean ε", "lowest_plasmon_eV": 10.58, "interband_onset_eV": null, "reflectance_percent": {"450 nm": 15, "550 nm": 28, "633 nm": 33, "650 nm": 33}, "permittivity_at_633_nm": {"ε1": -0.34, "ε2": 5.2}, "interband_ε2": {"0.5 eV": 11, "0.75 eV": 13, "1 eV": 10, "1.25 eV": 8.8, "1.5 eV": 6.1, "2 eV": 5.0, "3 eV": 2.5, "5 eV": 1.6}, "plasmonic_quality_−ε1/ε2_at_633_nm": 0.07, "colour_CIELAB": {"L*": 60, "a*": 3, "b*": 23, "C*": 23}, "sunlight_absorbed_by_an_opaque_piece_percent": 63, "daylight_through_a_10_nm_film_percent": 69, "width_of_hyperbolic_range_eV": 0.0, "absorption_of_a_small_sphere_in_water_um2_per_um3": {"400 to 700 nm": 31, "700 to 1350 nm": 19}, "mean_interband_ε2_from_800_to_2500_nm": 9.7}, "structure": {"cell": {"a": 8.219, "b": 14.123, "c": 8.149, "beta": 109.21}, "sites": [["Ba", "4i", 0.2392, 0, 0.7554], ["Ba", "8j", 0.2406, 0.1609, 0.2405], ["Ga", "2a", 0, 0, 0], ["Br", "2d", 0, 0.5, 0.5], ["Br", "4g", 0, 0.3349, 0], ["Br", "4h", 0, 0.1707, 0.5]], "relaxed_in": "r²SCAN+rVV10", "starting_structure": "a calculated one from the Alexandria database"}, "ground_state": {"method": "r²SCAN+rVV10", "program": "dft", "energy_above_hull_meV_per_atom": 6, "magnetic_order": "none"}, "notes_on_the_results": {"notes": ["The free electrons' plasma energy is 2.66 eV (2.8 perpendicular to the bc plane, 2.6 along c and 2.6 along b). The mean ε₁ first rises through zero at 1.79 eV, but with an ε₂ of 5.0 that is too damped to count as a plasmon. The lowest zero that is sharp, or has little loss, is the plasmon at 10.58 eV.", "Up to 8 eV, the mean ε₂ of the transitions between bands has a local peak of 2.0 at 4.5 eV. It is already over 1 at 0.3 eV, the lowest energy that is looked at, so no onset is given. A clear window, in which it stays under 1 just above the plasmon, is looked for only where the plasmon lies under 5 eV.", "At 633 nm, depending on the polarisation, the reflectance runs from 31 to 34%, a contrast of 4 points by the unrounded values.", "Between 0.5 and 5 eV, a small sphere of it in water absorbs with its most prominent peak at 2.18 eV, where its cross-section for each volume is 39 μm² per μm³ and ε is −0.91 + 4.1i for the polarisation that absorbs most. The sphere's plasmon needs ε₁ near −3.5 and a small ε₂.", "From 1.69 eV to 1.92 eV, ε₁ is negative for one polarisation and positive for another, and that is the widest of several such stretches. But to count as hyperbolic it has to be larger in size than ε₂ in both, and no such range is 0.05 eV wide. Within that stretch it comes nearest at 1.76 eV, where ε is −1.2 + 4.5i at 5° from c and 0.75 + 5.0i nearly perpendicular to the bc plane."]}, "run_times": {"this_property": ["r²SCAN+rVV10 single point with independent-particle optics (12 atoms, 135 k-points, 204 bands, k·p interpolation between the k-points): 1.8 min on 16 vCPUs (Intel Xeon)."]}}